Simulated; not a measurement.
{"formula": "CaIrGe", "space_group": "P2_1/c", "property": "orbital make-up of the electronic states", "method": {"name": "r²SCAN, with Löwdin's projections of the states", "program": "our DFT code", "known_error": "In our tests on 61 crystals, our DFT code and VASP agreed within 0.05 eV on a centre and 1 point on a share nine times in ten, but another choice of orbitals often changes a share by 10 to 60% of itself, and typically moves a centre by 0.1 eV, or by 0.3 for an early metal's d and 0.7 for a metal's p."}, "notes": ["Our DFT code projects the states on free atoms' orbitals, made orthogonal by Löwdin's method, and our own script averages over energy, so counts and shares are approximate.", "A shell's centre is the mean energy of the middle 80% of its filled states, over all its element's atoms, and its marks are the means around their 10% and 90% points. Its count includes its share of the bonds, so a formally empty shell has one too.", "Energies are from the Fermi level, and states are counted down to −12 eV, or −17 for Ge 4s and Ge 4p. A shell may have gaps between its marks, so its centre is a mean and needn't be a level. Weight in a distant band can pull a mark far out, and the centre too.", "Densities of states are of both spins, and are converged to about 5%, except beside narrow peaks and in dips. Those at the Fermi level are averaged over about 0.1 eV, so beside a steep edge they take in its tail.", "The rest of the states lies in shells that aren't named, such as most elements' outer s, or in no orbital, as between the atoms. Most metals' empty p shells aren't projected on, so their neighbours' counts and shares take in part of that weight.", "The empty d shell of Ca is projected on for the shares, and not for the counts.", "The d shell of Ca is wide enough to take in part of the neighbours' states, so its weight at the Fermi level can be too high.", "These states are calculated without spin–orbit coupling, which would split Ir 5d."], "caution": "The crystal's structure or ground state is in some doubt; see the notes after the results.", "values": {"filled_shells": {"Ir 5d": {"electrons_per_atom": 8.4, "centre_eV": -2.49, "lower_mark_eV": -4.5, "upper_mark_eV": -1.0}, "Ge 4s": {"electrons_per_atom": 1.5, "centre_eV": -9.09, "lower_mark_eV": -10.5, "upper_mark_eV": -3.8}, "Ge 4p": {"electrons_per_atom": 3.2, "centre_eV": -3.4, "lower_mark_eV": -5.4, "upper_mark_eV": -0.9}}, "states_at_the_fermi_level_per_eV_per_atom": 0.31, "mean_states_per_eV_per_atom_in_ranges_from_the_fermi_level": {"−1.5 to 0 eV": 0.58, "−0.3 to 0 eV": 0.25, "0 to 0.3 eV": 0.43, "0 to 1.5 eV": 0.35}, "shares_at_the_fermi_level_percent": {"Ir 5d": 38, "Ge 4p": 25, "Ca 3d": 20, "Ge 4s": 3, "the rest": 15}, "states_at_the_fermi_level_per_eV_per_atom_of_its_element": {"Ca 3d": 0.18, "Ir 5d": 0.35, "Ge 4s": 0.024, "Ge 4p": 0.24}}, "structure": {"cell": {"a": 5.932, "b": 5.705, "c": 7.776, "beta": 114.71}, "sites": [["Ca", "4e", 0.2066, 0.1291, 0.3868], ["Ir", "4e", 0.3919, 0.6071, 0.3061], ["Ge", "4e", 0.2263, 0.6305, 0.5397]], "relaxed_in": "r²SCAN", "starting_structure": "a calculated one from the Alexandria database"}, "ground_state": {"method": "r²SCAN", "program": "our DFT code", "energy_above_hull_meV_per_atom": 52, "magnetic_order": "none"}, "notes_on_the_results": {"notes": ["Within 1.5 eV of the Fermi level the density of states, per eV and atom and averaged over about 0.1 eV, is highest (1.07) at the lower end of that range. Within 1.5 eV of the Fermi level it is lowest (0.23) at −0.15 eV.", "The remaining notes are on the crystal's structure and ground state.", "Another structure of this formula, one from Alexandria in space group P4/nmm, lies 28 meV per atom below the crystal."]}, "run_times": {"this_property": ["Our DFT code, r²SCAN single point with density of states, 2 runs (12 atoms, 210 k-points, 1,440-point k-mesh for the density of states): 33 s to 1.9 min each on 16 vCPUs.", "Of these, the runs added for the analysis of the shells (methods run: r²SCAN) used 8.8 vCPU-minutes.", "Of these, the runs added for the analysis of the Fermi level (methods run: r²SCAN) used 30 vCPU-minutes.", "A calculation may also rest on runs that weren't added for it."]}}